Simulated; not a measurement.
{"formula": "Ga5As2PS3", "space_group": "Pmm2", "property": "dielectric response", "method": {"name": "r²SCAN perturbation theory, at 0 K", "program": "dft", "known_error": "In our tests against measurements, in r²SCAN, electronic permittivities of main-group and closed-shell compounds were typically 4% too high (65 crystals), and static ones under 20 were 4% off (85, mostly measured at room temperature)."}, "notes": ["The indices and the reflectance, at normal incidence, hold well below the gap and above the vibrations, and the polarisability is by Clausius and Mossotti's relation. A single permittivity is a mean over directions, and the single index and the reflectance follow from the mean electronic permittivity. The principal indices are listed lowest first, and the birefringence is their spread.", "Tensors have x along a and y in the plane of a and b, and a Born tensor is that of the atom at its site's listed position, with a row for each direction of the field. An element's sites are numbered in the structure's order.", "The listed frequencies are harmonic, at Γ and transverse, with each degenerate set given once. Stability away from Γ wasn't calculated.", "The static permittivity is for a cell that keeps its shape, so it leaves out any part from a piezoelectric strain.", "The remaining notes are on the crystal's structure and ground state.", "The gap in r²SCAN is typically 20 to 30% too narrow, by our tests."], "caution": "Some of these results are doubtful; see the notes after them.", "values": {"static_permittivity": 10.8, "electronic_permittivity": 7.61, "ionic_permittivity": 3.17, "refractive_index": 2.76, "principal_refractive_indices": [2.721, 2.759, 2.797], "birefringence": 0.076, "reflectance_below_the_gap": 0.219, "electronic_polarisability_Å3_per_formula_unit": 40.4, "static_permittivity_tensor": [[12.3, 0, 0], [0, 9.99, 0], [0, 0, 10.1]], "electronic_permittivity_tensor": [[7.82, 0, 0], [0, 7.4, 0], [0, 0, 7.61]], "born_charges_e": [{"site": "Ga1", "mean": 1.91, "tensor": [[2.08, 0, 0], [0, 1.61, 0], [0, 0, 2.05]]}, {"site": "Ga2", "mean": 2.81, "tensor": [[2.89, 0, 0], [0, 3.37, -0.71], [0, 0.85, 2.15]]}, {"site": "Ga3", "mean": 2.16, "tensor": [[2.19, 0, 0], [0, 1.82, 0], [0, -0.05, 2.46]]}, {"site": "As", "mean": -1.71, "tensor": [[-1.72, 0, 0], [0, -1.57, -0.02], [0, -0.23, -1.83]]}, {"site": "P", "mean": -1.98, "tensor": [[-2.24, 0, 0], [0, -1.59, 0], [0, 0, -2.1]]}, {"site": "S1", "mean": -2.03, "tensor": [[-1.0, 0, 0], [0, -3.76, 0], [0, 0, -1.33]]}, {"site": "S2", "mean": -2.2, "tensor": [[-2.78, 0, 0], [0, -1.75, 0.75], [0, 0.45, -2.08]]}], "infrared_active_frequencies_cm-1": [70, 74, 85, 95, 98, 103, 121, 133, 150, 170, 206, 240, 243, 253, 262, 268, 274, 275, 279, 333, 346, 356, 368, 369, 371, 416], "permittivity_that_each_adds": [0.03, 0.04, 0.5, 0.0, 0.05, 0.03, 0.0, 0.03, 0.14, 0.0, 0.02, 0.04, 0.0, 0.05, 0.1, 0.59, 0.26, 0.22, 0.21, 0.16, 0.2, 0.14, 0.08, 0.0, 0.1, 0.17], "other_optical_frequencies_cm-1": [54, 89, 267, 273], "highest_polar_longitudinal_frequency_cm-1": 435}, "structure": {"cell": {"a": 3.853, "b": 11.556, "c": 5.521}, "sites": [["Ga", "1a", 0, 0, 0], ["Ga", "2g", 0, 0.3448, 0.0127], ["Ga", "2h", 0.5, 0.1686, 0.4881], ["As", "2g", 0, 0.174, 0.7508], ["P", "1c", 0.5, 0, 0.2465], ["S", "1b", 0, 0.5, 0.7801], ["S", "2h", 0.5, 0.3373, 0.2628]], "relaxed_in": "r²SCAN", "starting_structure": "a calculated one, made by putting other elements into a structure from the Materials Project or the Crystallography Open Database and relaxing it with the learned potential PET-OMat"}, "ground_state": {"method": "r²SCAN", "program": "dft", "energy_above_hull_meV_per_atom": 17, "magnetic_order": "none"}, "notes_on_the_results": {"notes": ["The k-mesh may be coarse for the vibrations. It wasn't refined further, since a small error in their forces would change the static permittivity by under 4%.", "Of the 3.17 that the ions add to the mean permittivity, 0.59 comes from the vibration at 268 cm⁻¹ (kinetic energy 79% S and 19% Ga), 0.50 from that at 85 cm⁻¹ (61% S and 37% Ga) and 0.26 from that at 274 cm⁻¹ (47% Ga, 39% As and 14% S). The polar vibrations' mean frequency, weighted by what each adds and taken over inverse squares, is 166 cm⁻¹. That leaves out those under 85 cm⁻¹, which together add only 0.08.", "The lowest optical vibration's kinetic energy is 60% Ga, 26% As and 14% S, and the highest one's 72% S and 25% Ga."]}, "run_times": {"this_property": ["r²SCAN DFPT Γ-point phonons, permittivity and Born charges with their ground state (11 atoms, 64 k-points, 512-point k-mesh for the density and further k-points of its own for the field's response): 95 s on 16 vCPUs (AMD EPYC)."]}}